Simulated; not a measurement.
{"formula": "RhPtSn", "space_group": "P6_3/mmc", "property": "Bader charges", "method": {"name": "r²SCAN, with Bader's analysis of the density", "program": "our DFT code", "known_error": "In our tests on over 100 crystals, our DFT code's and VASP's mean charges of an element differed by 0.01 e in the median, and by about 0.3 e at most, in perchlorates, where our DFT code's match a calculation with all the electrons."}, "notes": ["A Bader charge is not an oxidation state: in a salt it's usually smaller, and in an alloy it also counts how the atoms share the space.", "Our own script averages the atoms' charges, and gives any maximum of the density on a bond between two like atoms of a non-metal or metalloid to those atoms.", "Electrons between the atoms, as in an electride, count as an atom's unless the density has a maximum there.", "The values leave out spin–orbit coupling."], "structure": {"cell": {"a": 4.487, "c": 5.612}, "sites": [["Rh", "2c", "1/3", "2/3", 0.25], ["Pt", "2a", 0, 0, 0], ["Sn", "2d", "1/3", "2/3", 0.75]], "relaxed_in": "r²SCAN", "starting_structure": "a calculated one from the Alexandria database"}, "values": {"mean_charges_e": {"Rh": -0.45, "Pt": -0.54, "Sn": 0.98}, "mean_basin_volumes_Å3": {"Rh": 16.2, "Pt": 18.2, "Sn": 14.5}}, "ground_state": {"method": "r²SCAN", "program": "our DFT code", "energy_above_hull_meV_per_atom": 59, "magnetic_order": "none"}, "run_times": {"this_property": ["Our DFT code, r²SCAN single point with Bader charges (6 atoms, 1,089 k-points): 14 s on 4 vCPUs (AMD EPYC)."]}}